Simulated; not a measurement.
{"series": "Cr on Ge's site in different crystals, at a charge of 0, as a scatterer of heat", "what_changes": "the host, in order of its own conductivity", "about": "These values are gathered from the members' own records, and the series may have further members that aren't given here. A pair of members is compared in the methods that have both. The methods disagree on it if two put it in opposite orders, each by more than any stated margin, and it's otherwise too close to tell if one is within that margin. Signs are counted likewise. A percentage is null where the mean size is within the margin. Agreement between methods doesn't show that they're right.", "quantities": [{"quantity": "the thermal resistivity that 1e20 defects per cm³ add at 300 K, in m K/kW", "methods_and_checks": ["Each value is from VASP's force constants in that method, our T-matrix for one defect, and phono3py's Boltzmann equation, with our own sum over the three lowest branches. HSE06 and PBEsol take part of their force constants from r²SCAN, so the three aren't independent. Scattering by free carriers is left out, and for dopants that give them the measured added resistivity is typically four times r²SCAN's. For other impurities r²SCAN's is typically off by a factor of 1.6, either way. Both missed our pass mark of 1.5. Defects nearly always lower the conductivity, so the tally of signs says little here."], "members": [{"member": "Ge", "r²SCAN": 10.5, "HSE06": 11.5, "PBEsol": 13.5}, {"member": "ordered SiGe", "r²SCAN": 9.57, "HSE06": 10.5, "PBEsol": 11.2}], "agreement": {"all methods": {"on_each_member's_sign": {"agree": 2, "disagree": 0}, "on_each_pair's_order": {"agree": 1, "disagree": 0}}, "HSE06 against r²SCAN": {"on_each_member's_sign": {"agree": 2, "disagree": 0}, "on_each_pair's_order": {"agree": 1, "disagree": 0}, "mean_difference": 0.965, "mean_absolute_difference_as_percent_of_the_mean_size": 9.6, "mean_absolute_difference_in_changes_between_members_as_percent_of_their_mean_size": 7.5}, "PBEsol against r²SCAN": {"on_each_member's_sign": {"agree": 2, "disagree": 0}, "on_each_pair's_order": {"agree": 1, "disagree": 0}, "mean_difference": 2.31, "mean_absolute_difference_as_percent_of_the_mean_size": 23.1, "mean_absolute_difference_in_changes_between_members_as_percent_of_their_mean_size": 147.3}}}, {"quantity": "the fall in the conductivity, as a mean over directions, at 300 K with 1e20 defects per cm³, in per cent", "methods_and_checks": ["Each value is from VASP's force constants in that method, our T-matrix for one defect, and phono3py's Boltzmann equation, with our own sum over the three lowest branches. HSE06 and PBEsol take part of their force constants from r²SCAN, so the three aren't independent. Scattering by free carriers is left out, and for dopants that give them the measured added resistivity is typically four times r²SCAN's. For other impurities r²SCAN's is typically off by a factor of 1.6, either way. Both missed our pass mark of 1.5. Defects nearly always lower the conductivity, so the tally of signs says little here."], "members": [{"member": "Ge", "r²SCAN": 37.8, "HSE06": 42.3, "PBEsol": 39.5}, {"member": "ordered SiGe", "r²SCAN": 55.0, "HSE06": 58.2, "PBEsol": 54.7}], "agreement": {"margin": 1.0, "all methods": {"on_each_member's_sign": {"agree": 2, "disagree": 0}, "on_each_pair's_order": {"agree": 1, "disagree": 0}}, "HSE06 against r²SCAN": {"on_each_member's_sign": {"agree": 2, "disagree": 0}, "on_each_pair's_order": {"agree": 1, "disagree": 0}, "mean_difference": 3.85, "mean_absolute_difference_as_percent_of_the_mean_size": 8.3, "mean_absolute_difference_in_changes_between_members_as_percent_of_their_mean_size": 7.6}, "PBEsol against r²SCAN": {"on_each_member's_sign": {"agree": 2, "disagree": 0}, "on_each_pair's_order": {"agree": 1, "disagree": 0}, "mean_difference": 0.7, "mean_absolute_difference_as_percent_of_the_mean_size": 2.2, "mean_absolute_difference_in_changes_between_members_as_percent_of_their_mean_size": 11.6}}}, {"quantity": "the guest's mean stiffness against being moved alone, as a change in per cent from that of the atom that it replaces", "methods_and_checks": ["Each value is from VASP's force constants in that method, our T-matrix for one defect, and phono3py's Boltzmann equation, with our own sum over the three lowest branches. HSE06 and PBEsol take part of their force constants from r²SCAN, so the three aren't independent. Scattering by free carriers is left out, and for dopants that give them the measured added resistivity is typically four times r²SCAN's. For other impurities r²SCAN's is typically off by a factor of 1.6, either way. Both missed our pass mark of 1.5."], "members": [{"member": "Ge", "r²SCAN": -12.0, "HSE06": -24.0, "PBEsol": -4.0}, {"member": "ordered SiGe", "r²SCAN": -14.0, "HSE06": -25.0, "PBEsol": -7.0}], "agreement": {"margin": 2.0, "all methods": {"on_each_member's_sign": {"agree": 2, "disagree": 0}, "on_each_pair's_order": {"agree": 0, "disagree": 0, "too_close_to_tell": 1}}, "HSE06 against r²SCAN": {"on_each_member's_sign": {"agree": 2, "disagree": 0}, "on_each_pair's_order": {"agree": 0, "disagree": 0, "too_close_to_tell": 1}, "mean_difference": -11.5, "mean_absolute_difference_as_percent_of_the_mean_size": 88.5, "mean_absolute_difference_in_changes_between_members_as_percent_of_their_mean_size": null}, "PBEsol against r²SCAN": {"on_each_member's_sign": {"agree": 2, "disagree": 0}, "on_each_pair's_order": {"agree": 0, "disagree": 0, "too_close_to_tell": 1}, "mean_difference": 7.5, "mean_absolute_difference_as_percent_of_the_mean_size": 57.7, "mean_absolute_difference_in_changes_between_members_as_percent_of_their_mean_size": null}}}]}